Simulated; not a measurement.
{"formula": "Ti3Ni2Cu", "space_group": "Cmmm", "property": "magnetic moments under pressure", "method": {"name": "r²SCAN, from cells of slightly less and more volume with the shape and atoms relaxed, at 0 K", "program": "dft", "known_error": "In our tests of r²SCAN on three strongly magnetic metals, the net moment's fall with pressure was within 12% of the measured one in two of them, but three times too small in YFe₂, and in 29 crystals whose d ln m/d ln V was 1 or more, another meta-GGA found no magnetic order in half, and typically differed by a factor of two in the rest."}, "notes": ["The remaining notes are on the crystal's structure and ground state.", "r²SCAN can give a metal moments that are too large, or that the real one lacks, and can choose the wrong order."], "caution": "Some of these results are doubtful; see the notes after them.", "values": {"log_moment_slope_with_log_volume": 2.38, "hydrostatic_bulk_modulus_GPa": 154}, "structure": {"cell": {"a": 4.226, "b": 12.886, "c": 3.025}, "sites": [["Ti", "2a", 0, 0, 0], ["Ti", "4i", 0, 0.3255, 0], ["Ni", "4j", 0, 0.1503, 0.5], ["Cu", "2c", 0.5, 0, 0.5]], "relaxed_in": "r²SCAN", "starting_structure": "a calculated one from the Alexandria database"}, "ground_state": {"method": "r²SCAN", "program": "dft", "energy_above_hull_meV_per_atom": 74, "magnetic_order": "antiferromagnetic", "kind_of_order_is_decided_in_this_method": false}, "notes_on_the_results": {"notes": ["With 2% less and more volume (steps of 0.02 in ln V), and the shape and atoms relaxed, in the same magnetic order, the pressure changes by +3.22 and −2.94 GPa, which is a bulk modulus of 154 GPa. Each 1% of volume changes a by 0.35%, b by 0.37% and c by 0.28%.", "The integral of the spin density's size, which is 0.34 μB per atom, changes by −4.53% when squeezed and by +4.98% when stretched, so d ln m/d ln V is 2.38.", "Its elastic constants didn't settle whether the structure is mechanically stable, and these results are for it with its symmetry kept.", "The remaining notes are on the crystal's structure and ground state.", "The magnetic order is undecided, since the lowest states are too close to rank with confidence."]}, "run_times": {"this_property": ["r²SCAN relaxation in a fixed cell, 8 runs (12 atoms, 540 k-points, spin-polarised): from 53 s to 1.7 min (both of those: 4 steps) on 16 vCPUs, summing to 9.2 min."]}}